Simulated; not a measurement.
{"formula": "Nb3V3Rh2", "space_group": "R32", "property": "core-level shift in X-ray photoemission", "of": {"line": "Rh 3d", "reference": "rhodium, in space group 225"}, "method": {"name": "r²SCAN without spin–orbit coupling, with a core electron lifted to the Fermi level on one atom in a supercell of 32 atoms, and the valence electrons relaxed (ΔSCF). Our own script subtracts the reference crystal's result", "program": "VASP 6.6.1", "known_error": "In our tests on 43 lines of metals it missed the measured shifts by 0.3 eV on average, and Pd's and Pt's in intermetallics were about 0.6 too high."}, "notes": ["A positive shift is a higher binding energy than the reference's. The initial-state part is from the level's depth in the ground state, and the screening part is positive where the hole is screened less well than in the reference. Satellites, vibrations and surfaces are left out.", "The level's depth is from the crystal's own cell, and the screening part from two runs of the supercell with the same settings, with the hole and without. There the hole's atom is a species of its own, and the others may have softer PAW files.", "The reference was calculated at its measured structure."], "values": {"binding_energy_from_the_fermi_level_eV": 307.7, "binding_energy_shift_eV": 0.5, "initial_state_part_eV": 0.25, "screening_part_eV": 0.25, "counted_from": "the Fermi level", "reference_counted_from": "the Fermi level"}, "structure": {"cell": {"a": 7.006, "c": 8.613}, "sites": [["Nb", "9d", 0.2534, 0, 0], ["V", "9e", 0.7543, 0, 0.5], ["Rh", "6c", 0, 0, 0.2533]], "relaxed_in": "r²SCAN", "starting_structure": "a calculated one from the Open Quantum Materials Database"}, "ground_state": {"method": "r²SCAN", "program": "our DFT code", "energy_above_hull_meV_per_atom": 43, "magnetic_order": "none"}, "run_times": {"this_property": ["VASP, r²SCAN ground state with its core levels, 2 runs: 19 s (1 atom, 25×25×25 k-mesh) and 2.3 min (8 atoms, 686 k-points) on 16 vCPUs (AMD EPYC).", "VASP, r²SCAN ΔSCF core-level binding energy from a ground state and a core-hole run, 2 runs (4×4×4 k-mesh): 7.0 min (27 atoms) and 10 min (32 atoms) on 16 vCPUs (AMD EPYC).", "Together these used 5.3 vCPU-hours.", "Its runs, timed or not, include those on its reference."]}}